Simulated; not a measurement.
{"property": "adsorption energy", "adsorbate": "H2S", "adsorbate_name": "hydrogen sulfide", "adsorbate_formula": "H2S", "surface": "bare RuAl(110)", "series": ["Adsorption of the hydrides of Si, P, S and Cl on bare RuAl(110), changing the element", "Adsorption of H2S and the thiols, RSH, on bare RuAl(110), changing the group R", "Adsorption of H2S on bare silicides and aluminides, changing the compound"], "definition": "The energy of the slab with one adsorbate, less those of the relaxed clean slab and the free adsorbate, so that a negative one means binding. It has no zero-point, thermal or spin–orbit term.", "method": "Plane-wave PAW DFT, with a dipole correction and Gaussian smearing of 0.2 eV, extrapolated to none. r²SCAN+rVV10 relaxed the slabs at a cutoff of 570 eV with a shifted 2×2 mesh, and their energies are single points with a Γ-centred 3×3 mesh. rev-vdW-DF2, vdW-DF2 and RPBE each relaxed the lowest structure and its references again, with no search of its own (so a looser form may be lower in it) and with the slab scaled to its own lattice, at 510 eV (570 for vdW-DF2). The free adsorbate is in a box, at Γ with 0.01 eV of smearing. The DFT code's cutoffs are the middle of a smooth edge, and its single points have its search for lower electronic states. The slab's runs have no spin, though r²SCAN+rVV10 would lower the clean one's free energy at this smearing by 0.04 eV by making it magnetic, which is probably an artefact.", "slab": "The slab was cut from the bulk crystal, with 4 atomic layers. The lowest 2 are held at the bulk's places. Its cell has 32 Ru and 32 Al, and one adsorbate on one side, which is 1.00 per nm².", "search": "The learned potential PET-MAD with D3 and another learned potential proposed poses from 208 starts and 24 further moves. DFT took a few steps in 11 trials, and went on to relax 3. The search was for the whole molecule, and didn't look for its reactions, whose products may lie much lower. Starts were put in contact, so a barrier may lie between the gas and a structure here.", "known_errors": "Against 16 measured energies of NH₃ and small organic molecules on Cu, Ag, Au and Pt, r²SCAN+rVV10 failed our check. It missed them by 0.22 eV on average (31% of their mean), always binding too strongly, and changes between like cases by 0.22 eV (42%). The other methods' errors in the energies were 11% in rev-vdW-DF2, 34% in vdW-DF2 and 55% in RPBE (4 cases). Against the RPA on its own structures, on Cu, Ru, Mo and TiN, r²SCAN+rVV10 bound molecules more strongly by 0.42 eV on average (44%, in 38 cases), and atoms and radicals by 0.45 eV (12%, in 17). rev-vdW-DF2 did so by 21% and 13%. In 70 random cases, two searches that were at least as thorough as this one differed by over 0.05 eV in five (by up to 1.2 eV, or about 50%), and in a sixth only one of them found a minimum with the molecule whole. So a lower structure is missed in a few per cent or more. In 25 cases, 1.3 to 2 times the area moved the energy by 0.02 eV on average (1%), and 0.19 at most. On ten metallic faces two more held layers moved CO's and O's energies by 0.06 eV on average (2%), and by 0.13 at most.", "adsorption_energy_eV": {"r²SCAN+rVV10": -1.31, "rev-vdW-DF2": -1.14, "vdW-DF2": -0.39, "RPBE": -0.57}, "agreement": "The 4 functionals agree on the sign. They span 0.92 eV, or 70% of r²SCAN+rVV10's value.", "lower_product_from_another_start": {"about": "So in r²SCAN+rVV10 the whole adsorbate is at best metastable. The barrier to this wasn't calculated and may be high, and other products may lie lower.", "binding": "It is split into S (bonded to the surface's Al and Ru) and 2 × H (bonded to the surface's Ru). Within the adsorbate 2 S–H bonds opened.", "energy_from_the_same_zero_eV": {"r²SCAN+rVV10": -3.79, "rev-vdW-DF2": -3.45, "vdW-DF2": -2.44, "RPBE": -2.78}}, "log10_of_the_desorption_rate_per_s": {"about": "Only an estimate, which takes the binding energy for the barrier. Its prefactor of 1e15 per second is assumed, and could be off by two or three powers of ten. Each 0.1 eV of error in the energy is about another, and r²SCAN+rVV10 mostly binds too strongly, so the true rate is probably higher, and may lie outside the range. A reaction may come first.", "150 °C": {"r²SCAN+rVV10": -1, "range_over_the_functionals": [-1, 10]}, "300 °C": {"r²SCAN+rVV10": 3, "range_over_the_functionals": [3, 12]}}, "in_r²SCAN+rVV10": {"geometry": {"about": "A bond here is a distance within 0.4 Å of the sum of two covalent radii, or 0.3 Å with H.", "binding": "Its S is bonded to 2 Ru of the surface.", "bonds_to_the_surface": {"adsorbate S (which had bonds to 2 H) to surface Ru": {"ang": [2.31, 2.31], "bond_index_ICOBI": [0.39, 0.39]}}, "height_of_its_lowest_S_over_the_outermost_Al_and_Ru_ang": 1.91, "its_most_changed_bonds_free_and_adsorbed_ang": {"S–H": [[1.341, 1.363], [1.341, 1.362]]}, "angles_free_and_adsorbed_deg": {"at its bonded S": [[91.9], [92.1]]}, "largest_move_in_the_slab_but_for_H_ang": {"Ru": 0.14}, "shortest_distance_to_its_periodic_images_ang": 8.77}, "parts_of_the_energy_eV": {"straining_the_slab": 0.19, "straining_the_adsorbate": 0.01, "joining_the_two_in_those_shapes": -1.51}, "rVV10's_term_within_the_whole_eV": -0.22, "bader_charges_e": {"net_on_the_adsorbate's_atoms": -0.1, "at_its_closest_bonds_before_and_after": {"adsorbate S (which had bonds to 2 H)": [0.06, -0.09], "surface Ru": [-1.84, -1.6]}}, "dipole_of_the_free_adsorbate_debye": 1.01, "work_function_clean_and_covered_eV": [4.82, 4.2], "d_band_centre_of_the_clean_site_from_the_fermi_level_eV": {"Ru": -0.92}, "vibrations": {"about": "Harmonic and unscaled. The slab is fixed but for atoms bonded to the adsorbate (unless 6.5 or more times as heavy as their partner), so some modes are partly the slab's. The zero-point change is with all of it fixed. The adsorbed list has only modes with over 12% of their kinetic energy on the adsorbate. Modes against the surface are rough, and those under 100 cm⁻¹ aren't listed.", "free_per_cm": [2717, 2702, 1202], "adsorbed_per_cm": [2454, 2443, 1225, 542, 485, 459, 289, 247, 177, 113, 108], "change_of_zero_point_energy_on_adsorption_eV": 0.1}, "other_relaxed_structures": [{"binding": "Its S is bonded to 1 Ru of the surface.", "closest_bonds": ["adsorbate S (which had bonds to 2 H) to surface Ru, 2.36 Å"], "energy_from_the_same_zero_eV": -1.16}], "structure": {"about": "In Å, from the slab's nearest atom, with z along the outward normal.", "cell_ang": [[11.907, 0.0, 0.0], [-5.954, 8.42, 0.0], [0.0, 0.0, 23.0]], "adsorbate": ["S -1.46 0.00 1.79", "H -1.45 0.97 2.73", "H -1.47 -0.99 2.73"], "nearest_atoms_of_the_slab": ["Ru 0.00 0.00 0.00", "Ru -2.92 0.00 0.00", "Al -1.46 -2.17 -0.22", "Al -1.46 2.17 -0.22", "Al -1.46 0.00 -2.18", "Al 1.49 -2.10 -0.12", "Al -4.41 -2.10 -0.12", "Al -4.41 2.10 -0.12", "Al 1.49 2.10 -0.12", "Ru -2.95 -4.24 -0.14"]}}, "as_the_other_functionals_relaxed_it": {"rev-vdW-DF2": {"lattice_longer_by_percent": 0.5, "bond_from_its_S_to_Ru_ang": 2.33}, "vdW-DF2": {"lattice_longer_by_percent": 2.7, "bond_from_its_S_to_Ru_ang": 2.5}, "RPBE": {"lattice_longer_by_percent": 1.5, "bond_from_its_S_to_Ru_ang": 2.35}}, "orbital_levels_from_the_vacuum_eV": {"about": "An empty level within 1.2 eV of the vacuum is left out.", "r²SCAN+rVV10": {"free_adsorbate": {"highest_filled": -6.54}}}, "runs_below": "They are those on the slab with its adsorbate, and any that ran out of memory. The references' had like inputs, and are left out with their warnings. The first steps were stopped after six on purpose, which the DFT code can call a failure.", "run_times": ["relaxations with a learned potential, and not DFT (67 atoms): 10 s on one shared H100.", "search for poses with the learned potential PET-MAD-S 1.6.0 and D3 (67 atoms): 487 s on 16 vCPUs (Intel Xeon).", "r²SCAN+rVV10 first steps from several poses in the DFT code, 4 runs (67 atoms): 65 to 405 s each on 8 vCPUs (AMD EPYC).", "r²SCAN+rVV10 relaxation (67 atoms): 174 s on 8 vCPUs (AMD EPYC).", "r²SCAN+rVV10 forces at displaced structures, for vibrations, in the DFT code (67 atoms): 1,341 s on 8 vCPUs (AMD EPYC).", "r²SCAN+rVV10 single point, 3 runs (67 atoms): 193 to 410 s each on 8 vCPUs (AMD EPYC).", "rev-vdW-DF2 relaxation, 2 runs (67 atoms): 64 to 98 s each on 8 vCPUs (AMD EPYC).", "rev-vdW-DF2 single point, 2 runs (67 atoms): 61 to 63 s each on 8 vCPUs (AMD EPYC).", "vdW-DF2 relaxation, 2 runs (67 atoms): 138 to 174 s each on 8 vCPUs (AMD EPYC).", "vdW-DF2 single point, 2 runs (67 atoms): 72 to 109 s each on 8 vCPUs (AMD EPYC).", "RPBE relaxation, 2 runs (67 atoms): 52 to 60 s each on 8 vCPUs (AMD EPYC).", "RPBE single point, 2 runs (67 atoms): 58 to 67 s each on 8 vCPUs (AMD EPYC)."]}